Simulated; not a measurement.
{"formula": "ErPtSb", "space_group": "F-43m", "property": "surface energy and band edges", "of": {"face": "(1 1 0)", "termination": "ErPtSb, with ErPtSb at 2.31 Å beneath it as cut"}, "method": {"name": "r²SCAN on a slab, with HSE06 for the band edges that are marked so", "program": "our DFT code", "known_error": "In our tests on ten faces, ionisation energies were on average 0.4 eV off in HSE06 and 0.8 in r²SCAN, and up to 1.1 and 1.7 too low (MgO), and seven faces' affinities 0.3 and 0.4 eV off on average, and up to 0.9 and 1.2; the surface energy is untested."}, "notes": ["The band edges given are the crystal's own.", "The surface stress is rough: in our test on one face of a metal, it went from 0.8 to 1.9 N/m with the mesh and the thickness.", "The cut breaks 13.3 Er–Sb (3.26 Å), 6.6 Er–Pt (2.83 Å) and 6.6 Pt–Sb (2.83 Å) bonds per nm², for the two new faces together.", "The band edges leave out the 4f levels of Er, which may really lie in the gap and set the ionisation energy or the affinity.", "The slab is bare and stoichiometric. A learned potential (PET-OMat) chose its cut and starting positions, from which r²SCAN relaxed it, with its middle held. A reconstruction may have been missed.", "The remaining notes are on the crystal's structure and ground state.", "Er is calculated as trivalent, with its 4f electrons held in the core, so their moment and levels are left out. Its PAW file is pslibrary's, regenerated with an added f projector that was set by agreement with VASP.", "The ground state's band edges weren't searched for again with spin–orbit coupling, so its gap with that may be too wide. The ground state's two gaps alone don't show whether spin–orbit coupling has inverted the bands.", "With spin–orbit coupling a gap in r²SCAN is usually too narrow, unless the bands are inverted, so it needn't be nearer the real one than the gap without.", "The ground state's values with spin–orbit coupling are our DFT code's without it, plus the changes that VASP finds in r²SCAN, since our DFT code can't add it with our PAW files that hold 4f electrons in the core."], "caution": "Some of these results are doubtful; see the notes after them.", "structure": {"cell": {"a": 6.53}, "sites": [["Er", "4a", 0, 0, 0], ["Pt", "4c", 0.25, 0.25, 0.25], ["Sb", "4b", 0.5, 0.5, 0.5]], "relaxed_in": "r²SCAN", "starting_structure": "a calculated one from the Materials Project", "slab": {"atoms": 30, "thickness_A": 23.1, "surface_cell": {"a": 4.62, "b": 6.53, "gamma": 90.0}}}, "values": {"surface_energy_J_per_m2": 1.29, "ionisation_energy_eV": 3.79, "electron_affinity_eV": 3.44, "ionisation_energy_hse06_eV": 3.81, "electron_affinity_hse06_eV": 3.14, "work_function_eV": 3.66, "gap_at_face_eV": 0.0, "tensile_surface_stress_averaged_over_directions_N_per_m": 1.3, "outer_atoms_move_out_from_slab_middle_A": {"Er": -0.04, "Pt": -0.21, "Sb": 0.15}}, "ground_state": {"method": "r²SCAN", "program": "our DFT code", "energy_above_hull_meV_per_atom": 0, "magnetic_order_without_4f_moments": "none"}, "notes_on_the_results": {"notes": ["The face has states of its own at the Fermi level. Moments or a larger reconstruction could open a gap and lower the energy.", "HSE06 was run on a mesh that is coarse for a slab with no gap, so its band edges are less sure.", "The values leave out spin–orbit coupling, which takes the crystal's gap from 0.34 to 0.11 eV, and can move both band edges. If it inverts the bands, the real face may have states that cross the gap.", "The remaining notes are on the crystal's structure and ground state.", "Without spin–orbit coupling, a narrow gap in r²SCAN of a compound of Sb, Te, Hg or Tl can be too wide as well as too narrow."]}, "run_times": {"this_property": ["The learned potential PET-OMat, first guess at the structure, which DFT may not use (3 atoms): 10 s on 4 vCPUs (AMD EPYC).", "The learned potential PET-OMat, screening and relaxations of candidate slabs, 4 runs (at most 128 atoms): from 21 s (1 face) to 1.8 min (8 faces) on 16 vCPUs (AMD EPYC), summing to 3.2 min.", "Our DFT code, r²SCAN relaxation in a fixed cell, 14 runs (cell with vacuum): from 16 s (15 atoms, 25 k-points, 5 steps) to 4.6 min (66 atoms, 20 k-points, 6 steps) on 16 vCPUs (AMD EPYC), summing to 17 min.", "Our DFT code, r²SCAN single point, 17 runs: from 22 s (18 atoms, 144 k-points, cell with vacuum) to 6.6 min (66 atoms, 42 k-points, cell with vacuum) on 16 vCPUs (AMD EPYC), summing to 31 min.", "Our DFT code, r²SCAN single point, 16 runs: from 10 s (3 atoms, 441 k-points) to 98 s (21 atoms, 49 k-points, cell with vacuum) on 4 vCPUs (AMD EPYC), summing to 14 min.", "Our DFT code, r²SCAN single point with band energies, 4 runs (cell with vacuum): from 31 s (21 atoms, 49 k-points, bands at 28 k-points) to 6.4 min (66 atoms, 42 k-points, bands at 17 k-points) on 16 vCPUs (AMD EPYC), summing to 10 min.", "Our DFT code, r²SCAN single point with band energies, 2 runs (3 atoms, bands at 1 k-point): 5 s (7×7×7 k-mesh) and 6 s (6×6×6 k-mesh) on 4 vCPUs (AMD EPYC).", "Our DFT code, HSE06 single point, 5 runs: from 8 s (3 atoms, 6×6×6 k-mesh) to 91 min (30 atoms, 16 k-points, cell with vacuum) on 16 vCPUs (AMD EPYC), summing to 2.6 h.", "Our DFT code, HSE06 single point (48 atoms, 9 k-points, cell with vacuum): 56 min on 32 vCPUs (AMD EPYC).", "Together these used 89 vCPU-hours.", "These runs were for 6 cuts of its faces together."]}}